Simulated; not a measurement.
{"formula": "Sb2AsSe", "space_group": "Cm", "property": "orbital make-up of the electronic states", "method": {"name": "r²SCAN+rVV10, with Löwdin's projections of the states", "program": "our DFT code", "known_error": "In our tests on 61 crystals, our DFT code and VASP agreed within 0.05 eV on a centre and 1 point on a share nine times in ten, but another choice of orbitals often changes a share by 10 to 60% of itself, and typically moves a centre by 0.1 eV, or by 0.3 for an early metal's d and 0.7 for a metal's p."}, "notes": ["Our DFT code projects the states on free atoms' orbitals, made orthogonal by Löwdin's method, and our own script averages over energy, so counts and shares are approximate.", "A shell's centre is the mean energy of the middle 80% of its filled states, over all its element's atoms, and its marks are the means around their 10% and 90% points. Its count includes its share of the bonds, so a formally empty shell has one too.", "Energies are from the Fermi level, and states are counted down to −17 eV. A shell may have gaps between its marks, so its centre is a mean and needn't be a level. Weight in a distant band can pull a mark far out, and the centre too.", "Densities of states are of both spins, and are converged to about 5%, except beside narrow peaks and in dips. Those at the Fermi level are averaged over about 0.1 eV, so beside a steep edge they take in its tail.", "The rest of the states lies in shells that aren't named, such as most elements' outer s, or in no orbital, as between the atoms.", "These states are calculated without spin–orbit coupling, which would split Sb 5p and Se 4p."], "values": {"filled_shells": {"Sb 5s": {"electrons_per_atom": 1.8, "centre_eV": -9.15, "lower_mark_eV": -12.8, "upper_mark_eV": -3.2}, "Sb 5p": {"electrons_per_atom": 2.8, "centre_eV": -3.8, "lower_mark_eV": null, "upper_mark_eV": -0.9}, "As 4s": {"electrons_per_atom": 1.8, "centre_eV": -11.0, "lower_mark_eV": -12.9, "upper_mark_eV": -5.2}, "As 4p": {"electrons_per_atom": 3.5, "centre_eV": -3.49, "lower_mark_eV": -8.4, "upper_mark_eV": -1.3}, "Se 4p": {"electrons_per_atom": 4.4, "centre_eV": -3.71, "lower_mark_eV": -7.1, "upper_mark_eV": -1.6}}, "states_at_the_fermi_level_per_eV_per_atom": 0.31, "mean_states_per_eV_per_atom_in_ranges_from_the_fermi_level": {"−1.5 to 0 eV": 0.31, "−0.3 to 0 eV": 0.29, "0 to 0.3 eV": 0.38, "0 to 1.5 eV": 0.46}, "shares_at_the_fermi_level_percent": {"Sb 5p": 61, "Se 4p": 16, "As 4p": 10, "Sb 5s": 4, "As 4s": 2, "the rest": 6}, "states_at_the_fermi_level_per_eV_per_atom_of_its_element": {"Sb 5s": 0.027, "Sb 5p": 0.38, "As 4s": 0.027, "As 4p": 0.13, "Se 4p": 0.2}}, "structure": {"cell": {"a": 11.956, "b": 3.894, "c": 4.493, "beta": 94.84}, "sites": [["Sb", "2a", 0, 0, 0], ["Sb", "2a", 0.2555, 0, 0.3739], ["As", "2a", 0.4813, 0, 0.4033], ["Se", "2a", 0.7648, 0, 0.8702]], "relaxed_in": "r²SCAN+rVV10", "starting_structure": "a calculated one from the Alexandria database"}, "ground_state": {"method": "r²SCAN+rVV10", "program": "our DFT code", "energy_above_hull_meV_per_atom": 118, "magnetic_order": "none"}, "notes_on_the_results": {"notes": ["Part of Sb 5p lies far down, among the s bands, which pull its lower mark down to −9.8 eV, so that isn't given as a value.", "Within 1.5 eV of the Fermi level the density of states, per eV and atom and averaged over about 0.1 eV, is highest (0.54) at the upper end of that range. Within 1.5 eV of the Fermi level it is lowest (0.27) at −0.85 eV."]}, "run_times": {"this_property": ["Our DFT code, r²SCAN+rVV10 single point with density of states (4 atoms, 800 k-points, 4,860-point k-mesh for the density of states): 41 s on 16 vCPUs (AMD EPYC)."]}}